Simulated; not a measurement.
{"series": "The step along [010] on Al-ended RuAl(100)", "what_changes": "the terraces' width", "about": "These values are gathered from the members' own records, and the series may have further members that aren't given here. A pair of members is compared in the methods that have both. The methods disagree on it if two put it in opposite orders, each by more than any stated margin, and it's otherwise too close to tell if one is within that margin. Signs are counted likewise. A percentage is null where the mean size is within the margin. Agreement between methods doesn't show that they're right.", "quantities": [{"quantity": "the step's energy, in meV/Å, with its lowest ending and the chemical potentials midway", "methods_and_checks": ["Single points in VASP on PBEsol's structures, each stretched to the method's own bulk lattice, at 0 K and with no reconstruction. The slabs are about 18 Å thick, with 0.3 eV of smearing. The method missed our check against 13 measured step energies: r²SCAN+rVV10 was within 20% on Cu, Ag, Pt and Pb, but far off on TiN(111) and Nb(110). Its dipoles were 28% and 76% under two measured ones."], "members": [{"member": "6.0 Å, on (201)", "r²SCAN+rVV10": 354.5, "PBEsol": 326.7, "RPBE": 295.4, "LDA": 324.7}, {"member": "8.9 Å, on (301)", "r²SCAN+rVV10": 351.5, "PBEsol": 323.3, "RPBE": 293.7, "LDA": 319.5}, {"member": "11.9 Å, on (401)", "r²SCAN+rVV10": 350.6, "PBEsol": 321.6, "RPBE": 293.0, "LDA": 319.4}, {"member": "14.9 Å, on (501)", "r²SCAN+rVV10": 348.4, "PBEsol": 318.0, "RPBE": 290.4, "LDA": 315.6}], "agreement": {"margin": 3.0, "all methods": {"on_each_member's_sign": {"agree": 4, "disagree": 0}, "on_each_pair's_order": {"agree": 2, "disagree": 0, "too_close_to_tell": 4}}, "PBEsol against r²SCAN+rVV10": {"on_each_member's_sign": {"agree": 4, "disagree": 0}, "on_each_pair's_order": {"agree": 3, "disagree": 0, "too_close_to_tell": 3}, "mean_difference": -28.8, "mean_absolute_difference_as_percent_of_the_mean_size": 8.2, "mean_absolute_difference_in_changes_between_members_as_percent_of_their_mean_size": 44.8}, "RPBE against r²SCAN+rVV10": {"on_each_member's_sign": {"agree": 4, "disagree": 0}, "on_each_pair's_order": {"agree": 2, "disagree": 0, "too_close_to_tell": 4}, "mean_difference": -58.1, "mean_absolute_difference_as_percent_of_the_mean_size": 16.5, "mean_absolute_difference_in_changes_between_members_as_percent_of_their_mean_size": 24.5}, "LDA against r²SCAN+rVV10": {"on_each_member's_sign": {"agree": 4, "disagree": 0}, "on_each_pair's_order": {"agree": 3, "disagree": 0, "too_close_to_tell": 3}, "mean_difference": -31.5, "mean_absolute_difference_as_percent_of_the_mean_size": 9.0, "mean_absolute_difference_in_changes_between_members_as_percent_of_their_mean_size": 51.0}}}, {"quantity": "the step's dipole, in debye for each period, with its lowest ending and the chemical potentials midway", "methods_and_checks": ["Single points in VASP on PBEsol's structures, each stretched to the method's own bulk lattice, at 0 K and with no reconstruction. The slabs are about 18 Å thick, with 0.3 eV of smearing. The method missed our check against 13 measured step energies: r²SCAN+rVV10 was within 20% on Cu, Ag, Pt and Pb, but far off on TiN(111) and Nb(110). Its dipoles were 28% and 76% under two measured ones."], "members": [{"member": "6.0 Å, on (201)", "r²SCAN+rVV10": -0.435, "PBEsol": -0.388, "RPBE": -0.405, "LDA": -0.385}, {"member": "8.9 Å, on (301)", "r²SCAN+rVV10": -0.482, "PBEsol": -0.433, "RPBE": -0.454, "LDA": -0.429}, {"member": "11.9 Å, on (401)", "PBEsol": -0.45, "RPBE": -0.473, "LDA": -0.446}, {"member": "14.9 Å, on (501)", "r²SCAN+rVV10": -0.513, "PBEsol": -0.464, "RPBE": -0.487, "LDA": -0.459}], "agreement": {"margin": 0.02, "all methods": {"on_each_member's_sign": {"agree": 4, "disagree": 0}, "on_each_pair's_order": {"agree": 4, "disagree": 0, "too_close_to_tell": 2}}, "RPBE against PBEsol": {"on_each_member's_sign": {"agree": 4, "disagree": 0}, "on_each_pair's_order": {"agree": 4, "disagree": 0, "too_close_to_tell": 2}, "mean_difference": -0.021, "mean_absolute_difference_as_percent_of_the_mean_size": 4.8, "mean_absolute_difference_in_changes_between_members_as_percent_of_their_mean_size": 8.2}, "LDA against PBEsol": {"on_each_member's_sign": {"agree": 4, "disagree": 0}, "on_each_pair's_order": {"agree": 4, "disagree": 0, "too_close_to_tell": 2}, "mean_difference": 0.004, "mean_absolute_difference_as_percent_of_the_mean_size": 0.9, "mean_absolute_difference_in_changes_between_members_as_percent_of_their_mean_size": 2.4}, "r²SCAN+rVV10 against PBEsol": {"on_each_member's_sign": {"agree": 3, "disagree": 0}, "on_each_pair's_order": {"agree": 3, "disagree": 0}, "mean_difference": -0.0483, "mean_absolute_difference_as_percent_of_the_mean_size": 11.3, "mean_absolute_difference_in_changes_between_members_as_percent_of_their_mean_size": 2.6}}}]}